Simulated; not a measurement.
{"formula": "NaBa3Pu2O9", "space_group": "Cm", "property": "band gap", "method": {"name": "HSE06, without phonons or spin–orbit coupling", "program": "dft", "known_error": "We have no test on such magnets, and in our tests on four magnetic dioxides of actinides HSE06 missed the measured gap by 0.3 eV on average."}, "notes": ["Whether the gap is direct is judged in the zone of the magnetic cell, which is twice as large as the crystal's primitive cell and folds its bands.", "Spin–orbit coupling, which is left out, splits a partly filled f shell, and may change this gap markedly.", "The remaining notes are on the crystal's structure and ground state.", "A partly filled 5f shell has several states in r²SCAN, and a calculation can end in one that is up to 0.1 eV per atom above the lowest, with another gap and another ranking of the magnetic orders. An order of the 5f electrons can distort a crystal far more here than it really does: in our tests it strained a cubic one by 3.5%.", "r²SCAN puts the filled 5f levels of plutonium too high and the empty ones too low, so the real gap may be much wider than r²SCAN's, as it was by 1.5 to 2 eV in our tests of three dioxides.", "r²SCAN can choose the wrong magnetic order, or give one to a crystal that really has none."], "caution": "The crystal's structure or ground state is in some doubt; see the notes after the results.", "values": {"band_gap_eV": 2.53, "gap_type": "indirect, but nearly direct", "least_direct_gap_eV": 2.56, "band_gap_with_spin_orbit_eV": null}, "structure": {"cell": {"a": 10.571, "b": 6.061, "c": 7.54, "beta": 90.84}, "sites": [["Na", "2a", 0, 0, 0], ["Ba", "2a", 0.005, 0, 0.4938], ["Ba", "2a", 0.3428, 0, 0.8538], ["Ba", "2a", 0.6718, 0, 0.1501], ["Pu", "2a", 0.3371, 0, 0.335], ["Pu", "2a", 0.6709, 0, 0.6652], ["O", "2a", 0.1631, 0, 0.2105], ["O", "2a", 0.5329, 0, 0.4649], ["O", "2a", 0.8053, 0, 0.8467], ["O", "4b", 0.073, 0.2673, 0.799], ["O", "4b", 0.2755, 0.2524, 0.5269], ["O", "4b", 0.3979, 0.2371, 0.1685]], "relaxed_in": "r²SCAN", "starting_structure": "a calculated one from the Alexandria database"}, "ground_state": {"method": "r²SCAN", "program": "dft", "energy_above_hull_meV_per_atom": 42, "band_gap_eV": 0.73, "band_gap_with_spin_orbit_eV": 0.64, "magnetic_order": "antiferromagnetic"}, "notes_on_the_results": {"notes": ["HSE06 with spin–orbit coupling isn't set up here for magnets. The change that the coupling makes in r²SCAN would leave a gap of 2.44 eV, but what it does to this partly filled shell there needn't hold in HSE06.", "The remaining notes are on the crystal's structure and ground state.", "The crystal's relaxation began in space group P-3m1 with 15 atoms in the primitive cell, and didn't keep that symmetry.", "The ground state's moments on plutonium are the spins alone, without the orbital moments that spin–orbit coupling brings. The real moments on plutonium, and their order, may be quite different, or they may vanish."]}, "run_times": {"this_property": ["HSE06 single point with band energies, 2 runs (30 atoms, 24 k-points, bands at 4 k-points, spin-polarised): 18 to 24 min each on 32 vCPUs (Intel Xeon).", "PBEsol+U single point, 2 runs (30 atoms, 9 k-points, spin-polarised): 54 to 59 s each on 4 vCPUs (Intel Xeon).", "PBEsol+U search for the lowest filling of the orbitals (30 atoms, 9 k-points, spin-polarised, light settings): 13 min on 4 vCPUs (Intel Xeon).", "Together these used 23 vCPU-hours."]}}